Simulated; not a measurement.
{"formula": "Hf2CoRhBi2", "space_group": "Pm", "property": "refractive index and optical absorption", "method": {"name": "r²SCAN by independent particles, moved to HSE06's gap, without excitons, local fields, phonons or spin–orbit coupling", "program": "dft", "known_error": "In our tests on 54 crystals with direct gaps over 1.2 eV, it missed the refractive index measured below the gap by 3% on average, while Abbe numbers were about a quarter too high, and absorption near the edge was often only half the measured."}, "notes": ["If p, d or f levels of Bi form a band edge, spin–orbit coupling mixes them, which can brighten a weak or forbidden transition, though not one that parity forbids, and can shrink the spread between polarisations.", "The onsets share the error of HSE06's gap. In our tests on eight compounds of Cr, Fe, Co or Ni without moments, HSE06's gap was always wider than the measured one, by 0.5 to 2.3 eV, about as much as it lay above plain r²SCAN's.", "The remaining notes are on the crystal's structure and ground state.", "r²SCAN puts the magnetic metals Cr, Fe and Co too low in energy beside many of their compounds, so one that has been made can seem unstable, most of all where that element is among its competing phases."], "caution": "Some of these results are doubtful; see the notes after them.", "values": {"refractive_index_at_long_wavelengths": 4.2, "electronic_permittivity": 17.6, "refractive_index_at_589_nm": 5.37, "refractive_index_at_589_nm_by_polarisation": {"at 18° from a": 5.34, "along b": 5.35, "at 28° from c": 5.41}, "birefringence_at_long_wavelengths": 0.007, "birefringence_at_589_nm": 0.076, "abbe_number": null, "onset_of_direct_absorption_at_1_per_μm_eV": 1.15, "onset_above_band_gap_eV": 0.2, "onset_of_direct_absorption_at_10_per_μm_eV": 1.81, "direct_absorption_at_589_nm_per_μm": 16, "efficiency_of_an_ideal_solar_cell_0.5_μm_thick_by_direct_absorption_percent": 25.7}, "structure": {"cell": {"a": 7.685, "b": 4.428, "c": 14.708, "beta": 99.89}, "sites": [["Hf", "1a", 0, 0, 0], ["Hf", "1a", 0.2451, 0, 0.7515], ["Hf", "1a", 0.4939, 0, 0.502], ["Hf", "1a", 0.7467, 0, 0.2444], ["Hf", "1b", 0.0018, 0.5, 0.5026], ["Hf", "1b", 0.2457, 0.5, 0.2448], ["Hf", "1b", 0.4994, 0.5, 0.0019], ["Hf", "1b", 0.7544, 0.5, 0.7537], ["Co", "1a", 0.1856, 0, 0.5647], ["Co", "1a", 0.6864, 0, 0.0623], ["Co", "1a", 0.9392, 0, 0.815], ["Co", "1b", 0.186, 0.5, 0.0614], ["Rh", "1a", 0.4325, 0, 0.3091], ["Rh", "1b", 0.4361, 0.5, 0.8144], ["Rh", "1b", 0.686, 0.5, 0.5655], ["Rh", "1b", 0.9357, 0.5, 0.3093], ["Bi", "1a", 0.1235, 0, 0.3798], ["Bi", "1a", 0.3711, 0, 0.1188], ["Bi", "1a", 0.6333, 0, 0.8787], ["Bi", "1a", 0.882, 0, 0.6299], ["Bi", "1b", 0.1183, 0.5, 0.8779], ["Bi", "1b", 0.3651, 0.5, 0.6247], ["Bi", "1b", 0.6234, 0.5, 0.3753], ["Bi", "1b", 0.8723, 0.5, 0.1187]], "relaxed_in": "r²SCAN", "starting_structure": "a calculated one from the Open Quantum Materials Database"}, "ground_state": {"method": "r²SCAN", "program": "dft", "energy_above_hull_meV_per_atom": 10, "magnetic_order": "none"}, "notes_on_the_results": {"notes": ["Every transition is moved up by 0.16 eV, which makes the least direct gap 1.07 eV, as in HSE06. The band gap in HSE06 is 0.95 eV, and without phonons nothing is absorbed between the two.", "The transition across r²SCAN's least direct gap, at Γ, is weak: its Kane energy 2|p|²/m is 0.45 eV, as a mean over polarisations. Several states lie at each end, and the Kane energy is summed over those at one end. The first transition at that point whose mean Kane energy is 1 eV or more lies 0.14 eV higher.", "Some polarisation reaches 1 per μm at 1.11 eV, and at 1.21 eV all of them do, a spread of 0.10 eV. The first polarisation lies along b and the last perpendicular to the ab plane, 90° apart.", "Up to 8 eV, the mean ε₂, smoothed by 0.1 eV, has peaks of 25 at 2.6 eV and 25 at 3.4 eV.", "Light of 589 nm lies above the direct gap, so the index there is the real part of a complex one, which we haven't tested and which can change fast with the wavelength. The mean index rises by 0.0667 from 656 to 486 nm, for an Abbe number of 65.7, which doesn't count, since the crystal absorbs at or near those wavelengths.", "Sunlight (AM1.5G) offers 51.0 mA/cm² above the band gap of 0.95 eV, of which a film 500 nm thick on a mirror, with no reflection at its front, absorbs 42.4 by direct transitions. With only the radiative loss of a perfect absorber with that gap, a film's efficiency would be 25.7%.", "Spin–orbit coupling, which is left out, narrows the least direct gap by 0.05 eV, and may move the onsets by as much.", "The remaining notes are on the crystal's structure and ground state.", "The ground state's band edges weren't searched for again with spin–orbit coupling, so its gap with that may be too wide.", "Spin–orbit coupling narrows the gap in r²SCAN little, if at all. In our tests on such compounds of Pb, Bi or Po, that gap was typically 20 to 30% narrower than HSE06's, which may itself be too wide."]}, "run_times": {"this_property": ["HSE06 single point with band energies (24 atoms, 32 k-points, bands at 3 k-points): 2.6 min on 32 vCPUs (Intel Xeon).", "r²SCAN single point with independent-particle optics (24 atoms, 70 k-points, 406 bands, k·p interpolation between the k-points): 1.9 min on 16 vCPUs (AMD EPYC).", "r²SCAN single point with independent-particle optics (24 atoms, 70 k-points, 1 k-point for the optics, 114 empty bands): 3.0 min on 16 vCPUs (Intel Xeon).", "Together these used 2.7 vCPU-hours."]}}